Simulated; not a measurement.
{"formula": "Ba6N3Br2Cl", "space_group": "P-3m1", "property": "band gap", "method": {"name": "HSE06, without phonons or spin–orbit coupling, but for the values that name the coupling", "program": "dft", "known_error": "In our tests on 150 semiconductors to which it gave 1 to 4 eV, HSE06 missed the measured gap by 0.3 eV on average, and was up to about 1 eV too narrow in ionic ones."}, "structure": {"cell": {"a": 4.098, "c": 23.329}, "sites": [["Ba", "2c", 0, 0, 0.2753], ["Ba", "2d", "1/3", "2/3", 0.0628], ["Ba", "2d", "1/3", "2/3", 0.599], ["N", "1a", 0, 0, 0], ["N", "2d", "1/3", "2/3", 0.3382], ["Br", "2d", "1/3", "2/3", 0.831], ["Cl", "1b", 0, 0, 0.5]], "relaxed_in": "r²SCAN+rVV10", "starting_structure": "a calculated one from the Materials Project"}, "values": {"band_gap_eV": 1.91, "gap_type": "direct", "valence_top_at": "M", "conduction_bottom_at": "M", "least_direct_gap_eV": 1.91, "band_gap_with_spin_orbit_eV": 1.9}, "ground_state": {"method": "r²SCAN+rVV10", "program": "dft", "energy_above_hull_meV_per_atom": 5, "band_gap_eV": 1.2, "magnetic_order": "none"}, "notes_on_the_results": {"notes": ["The gap with spin–orbit coupling is HSE06's, less the 0.01 eV that the coupling takes from the gap in r²SCAN on this structure."]}, "run_times": {"this_property": ["HSE06 single point with band energies (12 atoms, 98 k-points, bands at 4 k-points): 45 s on 16 vCPUs (AMD EPYC).", "r²SCAN single point, 2 runs (12 atoms): 11 s (144 k-points) and 14 s (36 k-points) on 4 vCPUs.", "r²SCAN single point with band energies, 2 runs (12 atoms, 36 k-points): 13 s (bands at 32 k-points) and 18 s (bands at 7 k-points) on 4 vCPUs.", "r²SCAN+SOC single point with band energies (12 atoms, 36 k-points, with a search for the band edges over many further k-points): 11 s on 16 vCPUs (AMD EPYC).", "Together these used 19 vCPU-minutes.", "Of these, the runs added for a study of the band edges with spin–orbit coupling (methods run: r²SCAN, r²SCAN+SOC) used 6.7 vCPU-minutes.", "A calculation may also rest on runs that weren't added for it."]}}